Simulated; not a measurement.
{"formula": "V12Au3Al", "space_group": "Pmmm", "property": "magnetic ground state among collinear orders", "method": {"name": "r²SCAN", "program": "dft", "known_error": "On metals of V to Ni other than oxides and halides in our tests, it told rightly whether a magnet has a net moment or is an antiferromagnet in 82 of 96, made strong magnets' net moments 14% too large on average, and gave moments to 13 of 22 that have no magnetic order. Its competing phases and elements may have used any of our builds. Put on one zero, their energies agreed within 0.13 meV per atom in nine of ten, but about one magnetic run in fifty ended in another state."}, "notes": ["The moments are spins alone, and a site's is that within a sphere whose radius is about 0.4 of its atom's shortest bond.", "A label such as V1 counts that element's sites, in the structure's order.", "The values with spin–orbit coupling rest on a further run, with no atom moved and the spins started along c. All the others leave it out.", "Plain r²SCAN's moments in the antiferromagnetic metals that we tested were about right where the measured ones are large, but 1 to 2 μB too high where those are about 2 μB or less. Plain r²SCAN also gives moments, small or large, to many metals that have no magnetic order."], "caution": "Some of these results are doubtful; see the notes after them.", "structure": {"cell": {"a": 4.868, "b": 4.86, "c": 9.733}, "sites": [["V", "2i", 0.2495, 0, 0], ["V", "2j", 0.2561, 0, 0.5], ["V", "2r", 0, 0.5, 0.1232], ["V", "2r", 0, 0.5, 0.3743], ["V", "4v", 0.5, 0.2503, 0.2543], ["Au", "1f", 0.5, 0.5, 0], ["Au", "2q", 0, 0, 0.2502], ["Al", "1h", 0.5, 0.5, 0.5]], "relaxed_in": "r²SCAN", "starting_structure": "a calculated one from the Alexandria database"}, "values": {"magnetic_order": "antiferromagnetic", "kind_of_order_is_decided_in_this_method": true, "net_moment_μB_per_formula_unit": 0.0, "site_moments_μB": {"V1": [1.22, -1.22], "V2": [1.05, -1.05], "V3": [1.1, -1.1], "V4": [1.15, -1.15], "V5": [1.08, -1.08, 0.64, -0.64]}, "with_spin_orbit": {"sizes_of_spin_moments_μB": {"V": {"from": 0.65, "to": 1.21}}}, "without_it_on_the_same_k_points": {"sizes_of_spin_moments_μB": {"V": {"from": 0.65, "to": 1.22}}}, "list_of_orders": [{"order": "the ground state's order (spins opposed in all of the V3–V3 pairs at 2.36 Å, all of the V2–V2 pairs at 2.37 Å, all of the V5–V5 pairs at 2.42 Å, all at 4.72 Å and none of the V3–V3 pairs at 4.83 Å)", "energy_meV_per_magnetic_atom": -22}, {"order": "spins opposed in all of the V3–V3 pairs at 2.36 Å, all of the V2–V2 pairs at 2.37 Å, all of the V5–V5 pairs at 2.42 Å, none at 4.72 Å and none of the V3–V3 pairs at 4.83 Å", "energy_meV_per_magnetic_atom": -21}, {"order": "spins opposed in all of the V3–V3 pairs at 2.36 Å, all of the V2–V2 pairs at 2.37 Å, none of the V5–V5 pairs at 2.42 Å, all at 4.72 Å and none of the V3–V3 pairs at 4.83 Å", "energy_meV_per_magnetic_atom": -21}, {"order": "parallel spins (0.3 to 0.5 μB on only 5/6 of the V)", "energy_meV_per_magnetic_atom": 0}]}, "ground_state": {"method": "r²SCAN", "program": "dft", "energy_above_hull_meV_per_atom": 15}, "notes_on_the_results": {"notes": ["By their coarse meshes of k-points, the list's energies can be several meV off.", "Spins are opposed in all of the V2–V2 pairs at 2.37 Å and in all of the V3–V3 pairs at 2.40 Å.", "This is the lowest state found from 55 collinear starts. The list's distances and energies, per V, are from rougher runs with fewer k-points, on the structure relaxed from parallel spins. With the two compared states relaxed and with the full k-points, this state lies 30 meV per V below parallel spins. The list leaves out further states, from −21 up.", "In its magnetic order, a distortion strains the crystal by up to 0.2% and shifts atoms by up to 0.05 Å, which is averaged out in the structure that is given."]}}